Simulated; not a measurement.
{"formula": "Ba8Rh2Ir", "space_group": "C2/m", "property": "one free layer's structure and bands, and the energy to peel it off the crystal", "method": {"name": "r²SCAN+rVV10", "program": "dft", "known_error": "In our tests its exfoliation energies lay within the wide scatter of measurements for three crystals and 35% under the one measurement for a fourth, and of gapless layers only graphene has been compared, whose work function it put 0.3 eV too low."}, "notes": ["The layer's values leave out spin–orbit coupling.", "The layer was relaxed with about 14 Å of vacuum between its images, keeping its symmetry, and wasn't tested for distortions or unstable vibrations. Its cell is converged to about 0.3% by its stress, with any steps made between relaxations in fixed cells.", "The space group and the ground state are the bulk crystal's, as are the sizes of the errors in the later notes, though their warnings about the method hold for the layer too."], "caution": "Some of these results are doubtful; see the notes after them.", "structure": {"free_layer": {"layer_group_in_its_standard_setting": "c2/m11", "cell": {"a": 8.139, "b": 8.139, "gamma": 102.43}, "columns": ["element", "x", "y", "height_Å"], "atoms": [["Ba", 0.1431, 0.8569, -2.426], ["Ba", 0.5434, 0.4566, -1.912], ["Ba", 0.0462, 0.342, -1.184], ["Ba", 0.658, 0.9538, -1.184], ["Ba", 0.342, 0.0462, 1.184], ["Ba", 0.9538, 0.658, 1.184], ["Ba", 0.4566, 0.5434, 1.912], ["Ba", 0.8569, 0.1431, 2.426], ["Rh", 0.3178, 0.6822, -0.349], ["Rh", 0.6822, 0.3178, 0.349], ["Ir", 0.0, 0.0, 0.0]], "relaxed_in": "r²SCAN+rVV10"}, "bulk_crystal": {"cell": {"a": 13.333, "b": 9.664, "c": 7.584, "beta": 99.77}, "sites": [["Ba", "4i", 0.1642, 0, 0.3104], ["Ba", "4i", 0.4216, 0, 0.7454], ["Ba", "8j", 0.1306, 0.2028, 0.8275], ["Rh", "4i", 0.3161, 0, 1.0253], ["Ir", "2a", 0, 0, 0]], "relaxed_in": "r²SCAN+rVV10", "starting_structure": "a calculated one from the Alexandria database"}}, "values": {"exfoliation_energy_meV_per_Å2": 35.1, "exfoliation_energy_meV_per_atom": 205, "layer_band_gap_eV": 0.0, "layer_states_at_fermi_level_per_eV_per_atom": 1.01, "layer_work_function_eV": 2.54, "layer_magnetic_order": null, "layer_thickness_between_outermost_nuclei_Å": 4.85, "layer_strain_when_freed_percent": {"least": -4.8, "greatest": 5.5}, "layer_spacing_in_the_crystal_Å": 7.47, "shortest_contact_between_layers_Å": 4.34}, "ground_state": {"method": "r²SCAN+rVV10", "program": "dft", "energy_above_hull_meV_per_atom": 54, "magnetic_order": "ferromagnetic", "kind_of_order_is_decided_in_this_method": false}, "notes_on_the_results": {"notes": ["Those differ slightly, which adds to the error of any difference between the runs, and can by itself fail a check.", "The crystal's moments died in the free layer, and its values are without them. But its runs passed through a lower state on the way, so it may well be magnetic, and no order is given.", "The shortest contact between the crystal's layers is Ba–Ba, which may be partly a chemical bond, unlike those in the van der Waals crystals of our tests.", "The remaining notes are on the crystal's structure and ground state.", "The crystal's relaxation moved far from the starting structure.", "The magnetic order is undecided, since no order with opposed spins was tried. DFT often gives a metal weak moments that the real one lacks, so this one's may not be real."]}, "run_times": {"this_property": ["r²SCAN+rVV10 single point, 16 runs (11 atoms, 441 k-points, spin-polarised): 87 s to 9.0 min each on 16 vCPUs, summing to 65 min.", "r²SCAN+rVV10 single point, 5 runs (11 atoms, 49 k-points, cell with vacuum): from 42 s to 6.2 min (spin-polarised) on 16 vCPUs, summing to 16 min.", "r²SCAN+rVV10 relaxation in a fixed cell, 11 runs (11 atoms, 49 k-points, cell with vacuum): from 1.8 min (3 steps) to 21 min (spin-polarised, 6 steps) on 16 vCPUs, summing to 75 min.", "r²SCAN+rVV10 single point with band energies (11 atoms, 49 k-points, bands at 77 k-points, cell with vacuum): 1.9 min on 16 vCPUs (Intel Xeon).", "Together these used 42 vCPU-hours."]}}